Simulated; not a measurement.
{"formula": "BaPd(PO4)2", "space_group": "C2/m", "property": "point defect", "of": {"defect": "O vacancy", "site": ["O", "4i", 0.3152, 0, 0.8753]}, "method": {"name": "HSE06 supercell at one k-point, with the atoms held where r²SCAN left them after a search in PBEsol, and corrected for its size, with a higher spin's energy counted from its closed shell's by a second code", "program": "VASP 6.6.1, with our DFT code for the band gap and the permittivities, our DFT code for the energy of a higher spin against its closed shell, and pydefect 0.10.1 for the correction", "known_error": "Seven anion vacancies' levels were 0.5 eV from measured ones on average. None of those checks against measurement had a state whose energy was counted from its closed shell's by a second code, as one is here."}, "notes": ["In such a compound of Pd, HSE06's gap may be too wide as well as too narrow, and the levels' depths err with it.", "The remaining notes are on the crystal's structure and ground state.", "In our tests on compounds of Rh, Ir, Pd, Pt or Au with oxygen or a halogen, the gap in r²SCAN was typically 30 to 50% narrower than HSE06's, which may itself be too wide."], "values": {"host_band_gap_eV": 2.6, "stable_charges": [2, 1, 0], "further_charges_may_be_stable": true, "transition_levels": [{"charges": "+2/+1", "above_valence_band_eV": 0.68, "below_conduction_band_eV": 1.93}, {"charges": "+1/0", "above_valence_band_eV": 1.73, "below_conduction_band_eV": 0.88}]}, "structure": {"cell": {"a": 7.972, "b": 5.216, "c": 7.779, "beta": 95.59}, "sites": [["Ba", "2a", 0, 0, 0], ["Pd", "2c", 0, 0, 0.5], ["P", "4i", 0.3747, 0, 0.6963], ["O", "4i", 0.2471, 0, 0.5371], ["O", "4i", 0.3152, 0, 0.8753], ["O", "8j", 0.0098, 0.2577, 0.3118]], "relaxed_in": "r²SCAN", "starting_structure": "a calculated one from the Open Quantum Materials Database"}, "ground_state": {"method": "r²SCAN", "program": "our DFT code", "energy_above_hull_meV_per_atom": 2, "magnetic_order": "none"}, "notes_on_the_results": {"notes": ["Charges from +2 to 0 were calculated, in a supercell of 96 atoms whose images lie 10.6 Å apart. There, at one mean-value k-point, away from Γ, VASP relaxed eight defect structures with PBEsol, and then, with r²SCAN, the best at each charge that the defect held. A relaxation stops, often at its first step in the second functional, once it is predicted to gain under 4 meV more in the first or 8 meV in the second, and that gain is counted. One that runs out of steps may have up to 50 meV left. The size correction (after Kumagai and Oba) uses a static permittivity of 7.2 to 12.8 by axis. Of three sites it is on the one that is lowest in PBEsol at a charge of +2. Its other charges were started only there, and on another site its levels may differ.", "VASP then ran HSE06 on three of the defect's structures and on the perfect cell, with the atoms held. Those are the states that were stable in r²SCAN or might become so, and the hybrid hasn't tested any other charge. The valence-band top is the perfect cell's highest level, moved by r²SCAN's step from its k-point to the true top, and the gap of 2.6 eV is HSE06's by our DFT code.", "As the Fermi level rises through the gap, the defect's charge goes from +2 to +1, then 0. (+2/+1) lies 0.68 eV above the valence-band top and 1.93 eV below the conduction-band bottom. (+1/0) lies 1.73 eV above the valence-band top and 0.88 eV below the conduction-band bottom. No negative state was found to be stable in the gap.", "At a charge of +2, one O atom nearby moves 1.0 Å towards the site, and then has 2 P at 1.68 Å and 1 Pd at 2.19 Å, while one other O atom moves 0.7 Å. At a charge of +1, with one unpaired electron and 67% of the atoms' spin on one Pd, one O atom nearby moves 1.3 Å towards the site, and then has 2 P at 1.63 Å, while 2 other O atoms move 0.6 to 0.7 Å away from the site. At a charge of 0, with two unpaired electrons and 65% of the atoms' spin on two Pd, one O atom nearby moves 1.3 Å towards the site, and then has 2 P at 1.63 Å, while 2 other O atoms move 0.7 Å away from the site.", "Where a closed shell's last filled and first empty orbitals lay close in energy and were at least partly localised, our DFT code relaxed it in r²SCAN both without spin and as a triplet. For the charge of 0, where they lay 0.24 eV apart, the triplet was then relaxed in VASP too, and there it lies 0.20 eV lower than the closed shell, and so takes its place. Our DFT code then ran HSE06 on both spins, each held at its own structure in r²SCAN. The higher spin's energy is VASP's for the closed shell plus our DFT code's difference, and its atoms' spins are our DFT code's, by Hirshfeld's partition. In HSE06 the triplet at 0 is 0.55 eV lower than the closed shell, and takes its place. At the closed shell's structure instead, the triplet lies 0.22 eV higher than the closed shell. No state with opposed spins and no net moment was sought.", "This method has missed carriers that trap themselves on low-spin Co in its oxides, so it may miss one on Pd here, and a level near a band edge may in truth be deeper. No run was made at a negative charge, since the search stops where PBEsol shows no level of the defect's own for more electrons, so such a state isn't ruled out.", "Each charge's spin was chosen at a k-point that splits degenerate levels, and in PBEsol unless another came close there or a triplet was run as above, so a higher one may be the true one. Only the nearest neighbours are listed, so longer bonds may be left out."]}, "run_times": {"this_property": ["Our DFT code, r²SCAN single point (12 atoms, 64 k-points): 9 s on 4 vCPUs (Intel Xeon).", "Our DFT code, HSE06 single point with band energies (12 atoms, 108 k-points, bands at 9 k-points): 4.3 min on 16 vCPUs (Intel Xeon).", "Our DFT code, r²SCAN single point with band energies (12 atoms, 108 k-points, bands at 4 k-points): 15 s on 4 vCPUs (Intel Xeon).", "Our DFT code, r²SCAN DFPT Γ-point phonons, permittivity and Born charges with their ground state (12 atoms, 96 k-points, further k-points of its own for the field's response): 31 s on 16 vCPUs (Intel Xeon).", "pydefect, finite-size charge corrections, 10 runs: 2 to 4 s each on 4 vCPUs, summing to 26 s.", "Our DFT code, r²SCAN relaxation of a supercell's atoms, to compare its spins, 2 runs (95 atoms, 1 k-point): 3.4 min (3 steps) and 15 min (spin-polarised, 7 steps) on 4 vCPUs (Intel Xeon).", "Our DFT code, HSE06 single point of a supercell, to compare its spins, 3 runs (95 atoms, 1 k-point): from 3.6 min to 19 min (spin-polarised) on 4 vCPUs (Intel Xeon), summing to 30 min.", "Its runs, timed or not, include those on the perfect crystal, and the semilocal search for the defect's structures."]}}